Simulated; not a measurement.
{"property": "core-level binding energies and their shifts (XPS)", "surface": "bare NiSi(010), in the setting Pnma, whose b is the shortest axis", "species": "O2 (oxygen), adsorbed whole. 2 of its O are each bonded to 1 Si of the surface.", "structure_from": "r²SCAN+rVV10 in our DFT code relaxed it, after a search with a learned potential. It's the lowest structure found in which the adsorbate stays whole, but the search also met a lower product of a reaction. In that functional it lies at -3.37 eV from the clean slab and the free adsorbate.", "series": ["Core levels after adsorption of light diatomic gases on bare NiSi(010), in the setting Pnma, whose b is the shortest axis, changing the molecule", "Core levels after adsorption of oxidants on bare NiSi(010), in the setting Pnma, whose b is the shortest axis, changing the oxidant", "Core levels after adsorption of O2 on bare silicides and aluminides, changing the compound"], "slab": "The slab was cut from the bulk crystal, with 5 atomic layers. The lowest 2 are held at the bulk's places. Here its cell has 40 Ni, 40 Si and 2 O in all, on 1.13 nm², which makes 0.89 of the added species per nm². This five-layer slab takes a (1×2) distortion of up to 0.5 Å, which is calculated and not a measured one, and an adsorbate can change it. The clean face is metastable, as a rearranged form of a slab of 80 atoms lies about 0.1 eV lower in r²SCAN+rVV10.", "definition": "A binding energy is the energy that takes one electron out of that atom's core shell, with the other electrons relaxed and the nuclei held, as in the main line of an X-ray photoelectron spectrum (XPS). It counts from the Fermi level. For a shift from a gas, the clean face's work function is added. A shift is this line less the other, so that a positive one is a higher binding energy. Its initial-state part is the change in the depth of the shell's Kohn–Sham level without a hole, and its final-state part is the rest, which is negative where the hole is better screened. Satellites, multiplets and vibrations are left out.", "method": "Plane-wave PAW DFT in VASP 6.6.1, in r²SCAN, RPBE and PBEsol, all on that one structure, with a cutoff of 450 eV, real-space projectors, Gaussian smearing of 0.15 eV, a shifted 3×3 mesh, and the Coulomb kernel cut off across the vacuum. The PAW files are Ni, Si_GW and O. Each energy is the difference of two self-consistent total energies, with and without the hole (ΔSCF). The hole is spherical and has no spin, and the rest of the core is frozen. The runs have no spin. The electron goes to the Fermi level. Our own classical correction, for a charge and its mirror image with the calculated dipole, takes out the repulsion of the hole's periodic images. Charges are Bader's, from critic2, and count the hole's own. They're only a rough guide to a shift, since a hole makes its atom's basin swell, and the border between two atoms of one element moves easily. So a species' gain of Bader electrons overstates what the hole draws from the slab, most of all where its atom is bonded to the surface. A bond here is a distance within about 0.4 Å of the sum of two covalent radii.", "scale": "The calculation gives only differences, so each functional is made to match one measured line of each element, which no shift depends on: O 1s at 539.9 eV in H2O gas (as given by Ozaki et al., 2016); Si 2p3/2 at 107.1 eV in SiH4 gas (our estimate from the 107.3 eV that Ozaki et al., 2016 give for Si 2p, which we take for the doublet's centre); Ni 2p3/2 at 852.8 eV from the Fermi level in NiAl (as given by Hsu et al., 1988).", "known_errors": "Our lab check was on faces of metals, clean and with atoms or small molecules. r²SCAN missed 19 measured shifts of the substrate's own top atoms by 0.07 eV on average, or 20% of their mean size (RPBE by 0.06 eV and PBEsol by 0.06 eV), and by 0.1 at most, and had the right sign in 15 of the 15 of 0.2 eV or more. It missed 34 binding energies by 0.20 eV on average, or 0.05% (RPBE by 0.26 eV and PBEsol by 0.27 eV), and by 0.7 at most. In a change of those from one species or surface to another it missed by 0.29 eV, or 23% of the changes' mean size. That met our own marks. It had no case like this one, with such a species on this sort of substrate, so these values' errors may be larger. The scale of Ni is set in a metallic crystal, and carries over to other materials less well. On such scales r²SCAN's binding energies of gases were off from measurements by -0.1 to +0.1 eV for Sn, -1.2 to -0.3 eV for Ti, -1.1 to -0.3 eV for Cr, +0.3 to +0.4 eV for Fe and +0.2 to +0.9 eV for Co (at most 0.3%), and no other element was tested. A distance between such a line and another element's has that error too, and shifts between like compounds should be surer. On the molecules by which we chose the PAW files, r²SCAN's shifts differed on average from those of all-electron PySCF, whose whole core relaxes, by 0.03 eV for O (2%; 8 molecules; 0.05 eV in the final-state part alone), 0.18 eV for Si (7%; 6 molecules; 0.11 eV in the final-state part alone) and 0.08 eV for Ni (8%; 3 molecules; 0.23 eV in the final-state part alone). In tests on Al, Cu or Ru, a line moved by 0.02 eV on average and 0.07 at most with the holes twice as far apart, at the same coverage (6 holes, in PBEsol); by 0.01 eV on average and 0.02 at most with a finer k-mesh (6 holes, in PBEsol); by 0.04 eV on average and 0.14 at most with a cutoff of 600 eV and exact projectors (6 holes, in r²SCAN). At the top of a tall species the holes' distance moved one by 0.11 eV. No thicker slab of a metal was tested. No shift of a surface species from a free molecule was checked against measurements, and such a one also has the error of the face's vacuum level. The lines are for this coverage, and include the field of the species in the other cells. In three PBEsol tests outside metals, a quarter of the coverage moved a line by 0.14 to 0.37 eV, or 14 to 27% of the species' change to the vacuum level. A line also depends on its structure: bonds 0.02 Å shorter moved one molecule's Hf 4f by 0.22 eV.", "substrate": {"about": "Its own lines are of a hole in a supercell of 96 atoms of the bulk crystal, at the slab's calculated lattice. The scales' crystals have lattices of their own, so even a pure metal's line can differ a little from the one that sets its scale.", "binding_energy_eV": {"Ni 2p3/2": {"r²SCAN": 853.74, "RPBE": 853.68, "PBEsol": 853.66}, "Si 2p3/2": {"r²SCAN": 99.57, "RPBE": 99.68, "PBEsol": 99.77}}, "clean_face's_work_function_eV": {"r²SCAN": 4.72, "RPBE": 4.54, "PBEsol": 4.73}, "work_function_with_the_species_in_r²SCAN_eV": 5.21}, "lines": [{"line": "O 1s", "atom": "O1", "which_is": "O in O2, bonded to O, and to Si of the surface", "atoms_like_it_with_itself": 2, "bond_lengths_ang": {"O": [1.49], "surface Si": [1.69]}, "height_over_the_clean_face's_outermost_heavy_atom_ang": 1.5, "binding_energy_eV": {"r²SCAN": 530.87, "RPBE": 530.82, "PBEsol": 530.97}, "shifts": [{"from": "free H2O's O bonded to 2 H", "eV": {"r²SCAN": -4.31, "RPBE": -4.54, "PBEsol": -4.2}, "initial-state_part_in_r²SCAN_eV": 1.61, "final-state_part_in_r²SCAN_eV": -5.92}], "in_r²SCAN": {"bader_charge_without_and_with_the_hole_e": [-0.83, -0.6], "species'_gain_of_bader_electrons_with_the_hole": 0.81, "range_of_the_like_atoms'_initial-state_shifts_from_this_one_eV": [0.0, 0.15], "correction_for_the_hole's_images_already_included_eV": 0.0}}, {"line": "Si 2p3/2", "atom": "Si2", "which_is": "surface Si bonded to 4 Ni, and to O of the species", "atoms_like_it_with_itself": 1, "bond_lengths_ang": {"Ni": [2.27, 2.31, 2.32, 2.36], "species O": [1.7]}, "height_over_the_clean_face's_outermost_heavy_atom_ang": 0.0, "binding_energy_eV": {"r²SCAN": 99.61, "RPBE": 99.68, "PBEsol": 99.77}, "shifts": [{"from": "the substrate's own line", "eV": {"r²SCAN": 0.05, "RPBE": 0.0, "PBEsol": 0.0}, "initial-state_part_in_r²SCAN_eV": -0.08, "final-state_part_in_r²SCAN_eV": 0.13}], "in_r²SCAN": {"bader_charge_without_and_with_the_hole_e": [1.12, 0.45], "correction_for_the_hole's_images_already_included_eV": 0.0}}, {"line": "Si 2p3/2", "atom": "Si3", "which_is": "surface Si bonded to 4 Ni and Si, and to O of the species", "atoms_like_it_with_itself": 1, "bond_lengths_ang": {"Ni": [2.29, 2.35, 2.37, 2.41], "Si": [2.49], "species O": [1.69]}, "height_over_the_clean_face's_outermost_heavy_atom_ang": 0.1, "binding_energy_eV": {"r²SCAN": 99.68, "RPBE": 99.74, "PBEsol": 99.83}, "shifts": [{"from": "the substrate's own line", "eV": {"r²SCAN": 0.12, "RPBE": 0.06, "PBEsol": 0.06}, "initial-state_part_in_r²SCAN_eV": -0.07, "final-state_part_in_r²SCAN_eV": 0.19}], "in_r²SCAN": {"bader_charge_without_and_with_the_hole_e": [1.07, 0.38], "correction_for_the_hole's_images_already_included_eV": 0.0}}], "agreement_of_the_functionals": {"shifts_whose_sign_they_agree_on": 1, "shifts_whose_sign_they_disagree_on": 0, "other_shifts_within_0.1_eV_of_zero_in_one_or_more": 2, "their_mean_span": "0.15 eV, or 10% of the shifts' mean size"}, "clean_face's_top_atoms'_binding_energies_in_r²SCAN_eV": ["Si bonded to 4 Ni and Si, 0.0 Å deep: 98.99", "Si bonded to 5 Ni, 0.0 Å deep: 99.49", "Si bonded to 6 Ni and Si, 1.7 Å deep: 99.35"], "structure": {"about": "In Å, with z along the outward normal. The atoms with lines are numbered, and the rest of the species and the slab's nearest atoms follow.", "cell_ang": [[10.179, 0.0, 0.0], [0.0, 11.095, 0.0], [0.0, 0.0, 19.0]], "atoms": ["O1 0.00 0.00 0.00", "Si2 1.47 1.75 -1.47", "Si3 -0.77 -0.51 -1.42", "O 0.87 1.21 0.03", "Ni -0.13 3.35 -1.56", "Ni -2.54 -1.95 -1.57", "Ni 0.05 0.93 -3.09", "Ni 2.44 3.85 -1.65", "Ni 2.56 0.30 -2.98", "Ni -0.07 -2.76 -1.64", "Ni -2.46 0.33 -2.93", "Si 0.93 -1.28 -3.06", "Si 3.48 2.45 -3.03", "Si 0.88 4.37 -3.19", "Si -1.64 -3.14 -3.20", "Si 1.66 1.48 -4.76", "Si -0.91 -0.28 -4.78", "Si -1.58 2.51 -3.05", "Ni 2.46 -1.99 -1.58", "Si -3.43 1.83 -1.49", "Si 4.19 -0.60 -1.54"]}, "run_times": ["the ground state of a slab in VASP, in PBEsol and then RPBE and then r²SCAN (82 atoms): 1,429 s on 16 vCPUs (AMD EPYC).", "a core hole of a slab in VASP, in PBEsol and then RPBE and then r²SCAN, 3 runs (82 atoms): 1,376 to 1,567 s each on 16 vCPUs (AMD EPYC, Intel Xeon)."]}